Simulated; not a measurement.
{"formula": "LaSn2", "space_group": "Cmmm", "property": "orbital make-up of the electronic states", "method": {"name": "r²SCAN, with Löwdin's projections of the states", "program": "our DFT code", "known_error": "In our tests on 61 crystals, our DFT code and VASP agreed within 0.05 eV on a centre and 1 point on a share nine times in ten, but another choice of orbitals often changes a share by 10 to 60% of itself, and typically moves a centre by 0.1 eV, or by 0.3 for an early metal's d and 0.7 for a metal's p."}, "notes": ["Our DFT code projects the states on free atoms' orbitals, made orthogonal by Löwdin's method, and our own script averages over energy, so counts and shares are approximate.", "A shell's centre is the mean energy of the middle 80% of its filled states, over all its element's atoms, and its marks are the means around their 10% and 90% points. Its count includes its share of the bonds, so a formally empty shell has one too.", "Energies are from the Fermi level, and states are counted down to −12 eV, or −17 for La 5d, Sn 5s and Sn 5p. A shell may have gaps between its marks, so its centre is a mean and needn't be a level. Weight in a distant band can pull a mark far out, and the centre too.", "Densities of states are of both spins, and are converged to about 5%, except beside narrow peaks and in dips. Those at the Fermi level are averaged over about 0.1 eV, so beside a steep edge they take in its tail.", "The rest of the states lies in shells that aren't named, such as most elements' outer s, or in no orbital, as between the atoms. Most metals' empty p shells aren't projected on, so their neighbours' counts and shares take in part of that weight.", "The d shell of La is wide enough to take in part of the neighbours' states, so its weight in the filled states and at the Fermi level can be too high.", "The f shell of La is empty in the free atom, so its count is mixed in from other states, and its weight in the filled states and at the Fermi level depends much on the projection.", "These states are calculated without spin–orbit coupling, which would split Sn 5p."], "structure": {"cell": {"a": 4.518, "b": 16.926, "c": 4.662}, "sites": [["La", "4i", 0, 0.3576, 0], ["Sn", "2a", 0, 0, 0], ["Sn", "2c", 0.5, 0, 0.5], ["Sn", "4j", 0, 0.1921, 0.5]], "relaxed_in": "r²SCAN", "starting_structure": "a calculated one from the Materials Project"}, "values": {"filled_shells": {"La 5d": {"electrons_per_atom": 2.3, "centre_eV": -2.01, "lower_mark_eV": -6.8, "upper_mark_eV": -0.4}, "La 4f": {"electrons_per_atom": 0.1, "centre_eV": -1.21, "lower_mark_eV": -4.6, "upper_mark_eV": -0.2}, "Sn 5s": {"electrons_per_atom": 1.4, "centre_eV": -6.91, "lower_mark_eV": -8.7, "upper_mark_eV": -3.7}, "Sn 5p": {"electrons_per_atom": 2.5, "centre_eV": -1.98, "lower_mark_eV": -5.8, "upper_mark_eV": -0.5}}, "states_at_the_fermi_level_per_eV_per_atom": 0.44, "mean_states_per_eV_per_atom_in_ranges_from_the_fermi_level": {"−1.5 to 0 eV": 0.81, "−0.3 to 0 eV": 0.47, "0 to 0.3 eV": 0.47, "0 to 1.5 eV": 0.46}, "shares_at_the_fermi_level_percent": {"Sn 5p": 54, "La 5d": 31, "La 4f": 7, "Sn 5s": 5, "the rest": 3}, "states_at_the_fermi_level_per_eV_per_atom_of_its_element": {"La 5d": 0.41, "La 4f": 0.089, "Sn 5s": 0.033, "Sn 5p": 0.36}}, "ground_state": {"method": "r²SCAN", "program": "our DFT code", "energy_above_hull_meV_per_atom": 15, "magnetic_order": "none"}, "notes_on_the_results": {"notes": ["Within 1.5 eV of the Fermi level the density of states, per eV and atom and averaged over about 0.1 eV, is highest (1.07) at −1.30 eV. It stays above half of that from −2.33 to −0.28 eV. Within 1.5 eV of the Fermi level it is lowest (0.36) at +0.65 eV."]}, "run_times": {"this_property": ["Our DFT code, r²SCAN single point with density of states (6 atoms, 8×8×8 k-mesh, 3,150-point k-mesh for the density of states): 23 s on 16 vCPUs (AMD EPYC)."]}}